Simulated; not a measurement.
{"formula": "Hg2ZnTe3", "space_group": "Cc", "property": "point defect", "of": {"defect": "Zn on Hg's site", "site": ["Hg", "4a", 0.0037, 0.2551, 0.4996]}, "method": {"name": "r²SCAN+rVV10 supercell at one k-point, searched from several starting structures in PBEsol, corrected for its size, and set against HSE06's band edges", "program": "VASP 6.6.1, with our DFT code for the band edges and the permittivity, and pydefect 0.10.1 for the correction", "known_error": "This sort of defect wasn't checked systematically, but donors' levels deeper than 0.1 eV were 0.4 eV from measured ones on average, and anion vacancies' 0.6 eV; formation energies were 0.5 eV off for Schottky and Frenkel pairs, nearly all in halides, and a like calculation of neutral oxygen vacancies was 0.8 eV off."}, "notes": ["Charges from +2 to −2 were calculated, in a supercell of 48 atoms whose images lie 11.9 Å apart. There, at one mean-value k-point, away from Γ, VASP relaxed 16 defect structures with PBEsol, and then, with r²SCAN+rVV10, the best at each charge that the defect held. A relaxation stops, often at its first step in the second functional, once it is predicted to gain under 4 meV more in the first or 8 meV in the second, and that gain is counted. One that runs out of steps may have up to 50 meV left. The size correction (after Kumagai and Oba) uses a static permittivity of 16.3 to 16.6 by axis, from our DFT code's perturbation theory with r²SCAN. That functional gives this crystal a direct gap of only 0.23 eV, so the permittivity is a rough one, from a coarse k-mesh that avoids the points of high symmetry. Of two sites it is on the one that is lowest at a charge of 0, by 0.01 eV in PBEsol. Its other charges were started only there, and on another site its levels may differ.", "An electron that might trap itself beside it wasn't sought. Only the nearest neighbours are listed, so longer bonds may be left out.", "The remaining notes are on the crystal's structure and ground state.", "With spin–orbit coupling a gap in r²SCAN+rVV10 is usually too narrow, so it needn't be nearer the real one than the gap without."], "caution": "The crystal's structure or ground state is in some doubt; see the notes after the results.", "structure": {"cell": {"a": 7.79, "b": 13.539, "c": 7.785, "beta": 109.25}, "sites": [["Hg", "4a", 0, 0.0847, 0], ["Hg", "4a", 0.0037, 0.2551, 0.4996], ["Zn", "4a", 0.0009, 0.42, 0.9984], ["Te", "4a", 0.1163, 0.4261, 0.3588], ["Te", "4a", 0.1212, 0.2603, 0.8824], ["Te", "4a", 0.1428, 0.0846, 0.3833]], "relaxed_in": "r²SCAN+rVV10", "starting_structure": "a calculated one from the Alexandria database"}, "values": {"host_band_gap_eV": 0.66, "stable_charges": [0], "transition_levels": [], "formation_energy_with_fermi_level_at_valence_band_top_eV": {"0": 0.07}, "formation_energy_with_fermi_level_in_mid_gap_eV": 0.07, "growth_for_these_energies": {"favours_the_defect": "most", "chemical_potentials_from_elements_at_0_K_eV": {"Zn": -0.75, "Hg": 0.0}, "in_equilibrium_with": ["solid HgTe from the Materials Project", "solid ZnTe from the Materials Project"]}}, "ground_state": {"method": "r²SCAN+rVV10", "program": "our DFT code", "energy_above_hull_meV_per_atom": 5, "magnetic_order": "none"}, "notes_on_the_results": {"notes": ["Aligned by the mean electrostatic potential, HSE06's valence-band top lies 0.21 eV below r²SCAN+rVV10's, and its conduction-band bottom 0.24 eV above r²SCAN+rVV10's, whose gap is 0.20 eV with the supercell's settings. Spin–orbit coupling is left out, and may narrow that gap by up to a few tenths of an eV. Unless it is said below, a deep level stays put while those edges move, so its depth changes by that edge's shift.", "The defect is neutral at every Fermi level, with no level in the gap.", "At a charge of 0, it has 4 Te at 2.67 Å, where Hg had 4 Te at 2.82 Å.", "These energies put the crystal 5 meV per atom above its competing phases of other formulas, which is within the functional's error, so it is taken as level with them, which narrows the chemical potentials' range or fixes them.", "The remaining notes are on the crystal's structure and ground state.", "In r²SCAN+rVV10, a gap as narrow as this crystal's is often half the real one, or less."]}, "run_times": {"this_property": ["Our DFT code, r²SCAN single point, 2 runs (12 atoms): 32 s (3×3×3 k-mesh) and 72 s (108 k-points) on 4 vCPUs (Intel Xeon).", "Our DFT code, r²SCAN single point with band energies, 4 runs (12 atoms): from 21 s (60 k-points, bands at 4 k-points) to 75 s (4×4×4 k-mesh, bands at 94 k-points) on 4 vCPUs, summing to 2.6 min.", "Our DFT code, HSE06 single point (12 atoms, 36 k-points): 1.7 min on 16 vCPUs (AMD EPYC).", "Our DFT code, HSE06 single point with band energies (12 atoms, 36 k-points, bands at 5 k-points): 4.6 min on 16 vCPUs (Intel Xeon).", "Our DFT code, r²SCAN DFPT permittivity and Born charges with their ground state (12 atoms, 3×3×3 k-mesh): 14 min on 4 vCPUs (AMD EPYC 9R45).", "Our DFT code, r²SCAN DFPT Γ-point phonons with their ground state (12 atoms, 3×3×3 k-mesh): 3.7 min on one H100 GPU.", "pydefect, finite-size charge corrections, 12 runs: 2 to 5 s each on 4 vCPUs (AMD EPYC), summing to 35 s.", "Its runs, timed or not, include those on the perfect crystal, and any on an element, but not those behind its hull of competing phases."]}}